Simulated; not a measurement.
{"formula": "Pd4Pt5Cu2", "space_group": "C2/m", "property": "core-level shift in X-ray photoemission", "of": {"line": "Pd 3d", "reference": "palladium, in space group 225"}, "method": {"name": "r²SCAN without spin–orbit coupling, with a core electron lifted to the Fermi level on one atom in a supercell of 66 atoms, and the valence electrons relaxed (ΔSCF). Our own script subtracts the reference crystal's result", "program": "VASP 6.6.1", "known_error": "In our tests on 43 lines of metals it missed the measured shifts by 0.3 eV on average, and Pd's and Pt's in intermetallics were about 0.6 too high."}, "notes": ["The sites of Pd are numbered as the structure lists them, and a value without a site is the mean over its atoms.", "A positive shift is a higher binding energy than the reference's. The initial-state part is from the level's depth in the ground state, and the screening part is positive where the hole is screened less well than in the reference. Satellites, vibrations and surfaces are left out.", "The level's depth is from the crystal's own cell, and the screening part from two runs of the supercell with the same settings, with the hole and without. There the hole's atom is a species of its own, and the others may have softer PAW files.", "The reference was calculated at its measured structure."], "values": {"binding_energy_from_the_fermi_level_eV": 335.41, "binding_energy_shift_eV": 0.33, "initial_state_part_eV": 0.15, "screening_part_eV": 0.18, "binding_energy_from_the_fermi_level_by_site_eV": {"Pd1": 335.42, "Pd2": 335.39}, "binding_energy_shift_by_site_eV": {"Pd1": 0.34, "Pd2": 0.31}, "initial_state_part_by_site_eV": {"Pd1": 0.19, "Pd2": 0.11}, "screening_part_by_site_eV": {"Pd1": 0.15, "Pd2": 0.21}, "counted_from": "the Fermi level", "reference_counted_from": "the Fermi level"}, "structure": {"cell": {"a": 13.996, "b": 3.871, "c": 6.115, "beta": 105.43}, "sites": [["Pd", "4i", 0.1824, 0, 0.8995], ["Pd", "4i", 0.4545, 0, 0.2813], ["Pt", "2a", 0, 0, 0], ["Pt", "4i", 0.2726, 0, 0.3687], ["Pt", "4i", 0.3676, 0, 0.817], ["Cu", "4i", 0.0885, 0, 0.4524]], "relaxed_in": "r²SCAN", "starting_structure": "a calculated one from the Alexandria database"}, "ground_state": {"method": "r²SCAN", "program": "our DFT code", "energy_above_hull_meV_per_atom": 20, "magnetic_order": "none"}, "run_times": {"this_property": ["VASP, r²SCAN ground state with its core levels, 2 runs: 15 s (1 atom, 24×24×24 k-mesh) and 15 min (11 atoms, 600 k-points) on 16 vCPUs (AMD EPYC).", "VASP, r²SCAN ΔSCF core-level binding energy from a ground state and a core-hole run, 3 runs: from 4.9 min (27 atoms, 4×4×4 k-mesh) to 30 min (66 atoms, 36 k-points) on 16 vCPUs (AMD EPYC), summing to 62 min.", "Together these used 20 vCPU-hours.", "Its runs, timed or not, include those on its reference."]}}